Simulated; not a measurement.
{"formula": "TaMn4Zn", "space_group": "F-43m", "property": "relaxed structure and formation energy", "method": {"name": "r²SCAN", "program": "dft", "known_error": "On magnetic metals in our tests, it missed measured formation enthalpies by 0.08 eV per atom and volumes by 2% on average. Its competing phases and elements may have used any of our builds. Put on one zero, their energies agreed within 0.13 meV per atom in nine of ten, but about one magnetic run in fifty ended in another state."}, "notes": ["A learned potential took the relaxation's first steps, and DFT finished it. No distortion of lower symmetry was looked for, except any that an order of spins or orbitals brings, so the crystal may be unstable against one.", "The values with spin–orbit coupling rest on a further run, with no atom moved and the spins started along c. All the others leave it out.", "The hull is built from a list of measured and predicted phases of these elements, in the same method. Most of those were relaxed by a learned potential and then loosely by DFT, which in a few left the potential's cell as it was.", "In our tests the cohesive energies of 22 transition metals missed by 0.4 eV per atom on average, and a compound carries its elements' errors in proportion.", "The states at the Fermi level are averaged over about 0.1 eV.", "The formation energy is relative to bcc Ta, antiferromagnetic δ-Mn (lower in r²SCAN than its usual form) and hcp Zn.", "Our list of phases has no other structure of this formula, so none was compared.", "r²SCAN can give a metal moments that are too large, or that the real one lacks, and can choose the wrong order."], "caution": "Some of these results are doubtful; see the notes after them.", "values": {"formation_energy_eV_per_atom": 0.061, "energy_above_hull_meV_per_atom": 152, "cohesive_energy_eV_per_atom": 3.66, "band_gap_eV": 0.0, "states_at_fermi_level_per_eV_per_atom": 0.53, "unenhanced_sommerfeld_coefficient_mJ_per_K2_per_mol_of_atoms": 1.25, "density_g_per_cm3": 9.67, "volume_Å3_per_atom": 13.33, "magnetic_order": "antiferromagnetic", "kind_of_order_is_decided_in_this_method": true, "net_moment_μB_per_formula_unit": 0.0, "formation_energy_with_spin_orbit_eV_per_atom": 0.061, "band_gap_with_spin_orbit_eV": 0.0, "states_at_fermi_level_with_spin_orbit_per_eV_per_atom": 0.53, "dimensions_of_bonding": 3, "is_polar": false, "nearest_neighbours_Å": {"Mn–Mn": 2.39, "Mn–Zn": 2.83, "Ta–Mn": 2.84}, "neighbours": {"Ta": "12 Mn at 2.84 Å and 4 Zn at 2.96 Å", "Mn": "6 Mn (3 at 2.39 and 3 at 2.44 Å), 3 Zn at 2.83 Å and 3 Ta at 2.84 Å [icosahedron]", "Zn": "12 Mn at 2.83 Å and 4 Ta at 2.96 Å"}, "lowest_mixture_of_other_formulas": [{"formula": "Mn2Zn", "space_group": "I4/mmm", "share_of_atoms": 0.5, "formation_energy_eV_per_atom": -0.093, "structure_is_from": "our own calculations"}, {"formula": "TaMn", "space_group": "Pm-3m", "share_of_atoms": 0.333, "formation_energy_eV_per_atom": -0.131, "structure_is_by_analogy": true}, {"formula": "Mn", "share_of_atoms": 0.167}], "energy_above_that_mixture_meV_per_atom": 152}, "structure": {"cell": {"a": 6.84}, "sites": [["Ta", "4a", 0, 0, 0], ["Mn", "16e", 0.6236, 0.6236, 0.6236], ["Zn", "4c", 0.25, 0.25, 0.25]], "relaxed_in": "r²SCAN", "before_relaxation": {"source": "a calculated one from the Alexandria database", "space_group": "F-43m", "cell": {"a": 6.719}, "sites": [["Ta", "4a", 0, 0, 0], ["Mn", "16e", 0.624, 0.624, 0.624], ["Zn", "4c", 0.25, 0.25, 0.25]]}}, "notes_on_the_results": {"notes": ["In its magnetic order, a distortion strains the crystal by up to 0.7% and shifts atoms by up to 0.03 Å, which is averaged out in the structure that is given."]}, "run_times": {"relaxation_and_ground_state": ["The learned potential PET-OMat, first guess at the structure, which DFT may not use (6 atoms): 9 s on 4 vCPUs (AMD EPYC).", "r²SCAN single point, 4 runs (6 atoms, spin-polarised): from 12 s (432 k-points, light settings) to 74 s (7×7×7 k-mesh, light settings) on 4 vCPUs, summing to 3.3 min.", "r²SCAN relaxation, 3 runs (6 atoms, spin-polarised): from 13 s (8×8×8 k-mesh, 5 steps) to 20 s (432 k-points, 7 steps) on 4 vCPUs (AMD EPYC), summing to 49 s.", "r²SCAN relaxation, 3 runs (spin-polarised): from 15 s (6 atoms, 8×8×8 k-mesh, 7 steps) to 27 s (12 atoms, 256 k-points, 7 steps) on 16 vCPUs (AMD EPYC), summing to 66 s.", "r²SCAN single point, 26 runs: from 5 s (6 atoms, 432 k-points, light settings) to 35 s (12 atoms, 256 k-points, spin-polarised, light settings) on 4 vCPUs, summing to 6.4 min.", "r²SCAN single point, 4 runs (12 atoms, spin-polarised): from 11 s (216 k-points, light settings) to 19 s (490 k-points) on 16 vCPUs (AMD EPYC), summing to 60 s.", "r²SCAN single point with band energies (12 atoms, 490 k-points, bands at 149 k-points, spin-polarised): 32 s on 16 vCPUs (AMD EPYC).", "r²SCAN single point with density of states (12 atoms, 108 k-points, 864-point k-mesh for the density of states, spin-polarised): 14 s on 16 vCPUs (AMD EPYC).", "r²SCAN+SOC single point with density of states (12 atoms, 108 k-points, 864-point k-mesh for the density of states): 37 s on 16 vCPUs (AMD EPYC).", "Together these used 98 vCPU-minutes."]}}